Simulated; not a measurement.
{"formula": "Gd2Ti2O7", "space_group": "Cmc2_1", "property": "orbital make-up of the electronic states", "method": {"name": "r²SCAN, with Löwdin's projections of the states", "program": "our DFT code", "known_error": "In our tests on 61 crystals, our DFT code and VASP agreed within 0.05 eV on a centre and 1 point on a share nine times in ten, but another choice of orbitals often changes a share by 10 to 60% of itself, and typically moves a centre by 0.1 eV, or by 0.3 for an early metal's d and 0.7 for a metal's p."}, "notes": ["Our DFT code projects the states on free atoms' orbitals, made orthogonal by Löwdin's method, and our own script averages over energy, so counts and shares are approximate.", "A shell's centre is the mean energy of the middle 80% of its filled states, over all its element's atoms, and its marks are the means around their 10% and 90% points. Its count includes its share of the bonds, so a formally empty shell has one too.", "What a shell has below the lowest energy that is counted, as in the 2s bands of N, O and F, is left out, so its count can be short.", "r²SCAN puts Gd's filled 4f states about 3 eV too high, and its empty ones too low.", "Energies are from the valence-band top, and states are counted down to −12 eV. A shell may have gaps between its marks, so its centre is a mean and needn't be a level. Weight in a distant band can pull a mark far out, and the centre too.", "The shares of the highest filled and the lowest empty state are means over any states that are degenerate with them. Those within 0.3 eV can differ, since a flatter band nearby can outweigh that state.", "The rest of the states lies in shells that aren't named, such as most elements' outer s, or in no orbital, as between the atoms. Most metals' empty p shells aren't projected on, so their neighbours' counts and shares take in part of that weight.", "The d shell of Gd is wide enough to take in part of the neighbours' states, so its weight in the filled states can be too high.", "These states are calculated without spin–orbit coupling, which would split Gd 4f.", "The remaining notes are on the crystal's structure and ground state.", "In a wide-gap oxide of Ti, V, Nb, Ta, Mo or W, the gap in r²SCAN is typically 0 to 15% below the measured edge of absorption, by our tests.", "r²SCAN can choose the wrong magnetic order, or give one to a crystal that really has none."], "caution": "The crystal's structure or ground state is in some doubt; see the notes after the results.", "structure": {"cell": {"a": 3.755, "b": 25.129, "c": 5.617}, "sites": [["Gd", "4a", 0, 0.0476, 0], ["Gd", "4a", 0, 0.2049, 0.4392], ["Ti", "4a", 0, 0.3374, 0.495], ["Ti", "4a", 0, 0.4346, 0.0245], ["O", "4a", 0, 0.0474, 0.5781], ["O", "4a", 0, 0.149, 0.0568], ["O", "4a", 0, 0.2776, 0.7018], ["O", "4a", 0, 0.2983, 0.2292], ["O", "4a", 0, 0.3731, 0.8814], ["O", "4a", 0, 0.4107, 0.3606], ["O", "4a", 0, 0.4814, 0.7585]], "relaxed_in": "r²SCAN", "starting_structure": "a guess, made by putting other elements into another crystal's structure, and relaxing or resizing it with learned potentials"}, "values": {"filled_shells": {"Gd 5d": {"electrons_per_atom": 1.1, "centre_eV": -2.8, "lower_mark_eV": -4.1, "upper_mark_eV": -1.0}, "Gd 4f": {"electrons_per_atom": 7.1, "centre_eV": -2.65, "lower_mark_eV": -3.0, "upper_mark_eV": -2.1}, "Ti 3d": {"electrons_per_atom": 2.0, "centre_eV": -2.99, "lower_mark_eV": -4.1, "upper_mark_eV": -1.2}, "O 2p": {"electrons_per_atom": 4.9, "centre_eV": -2.16, "lower_mark_eV": -4.0, "upper_mark_eV": -0.5}}, "shares_within_0.3_eV_of_the_valence_band_top_percent": {"O 2p": 90, "Gd 4f": 4, "Ti 3d": 2, "Gd 5d": 2, "the rest": 2}, "shares_within_0.3_eV_of_the_conduction_band_bottom_percent": {"Ti 3d": 82, "O 2p": 8, "Gd 4f": 5, "Gd 5d": 4, "the rest": 1}, "shares_of_the_highest_filled_state_percent": {"O 2p": 89, "Gd 4f": 6, "Gd 5d": 2, "Ti 3d": 1, "the rest": 1}, "shares_of_the_lowest_empty_state_percent": {"Ti 3d": 83, "Gd 4f": 7, "O 2p": 7, "Gd 5d": 3, "the rest": 1}, "other_spins_edge_below_the_valence_band_top_eV": 0.18, "other_spins_edge_above_the_conduction_band_bottom_eV": 0.03, "top_and_bottom_have_opposite_spins": true}, "ground_state": {"method": "r²SCAN", "program": "our DFT code", "energy_above_hull_meV_per_atom": 30, "magnetic_order": "ferrimagnetic", "kind_of_order_is_decided_in_this_method": false}, "notes_on_the_results": {"notes": ["The remaining notes are on the crystal's structure and ground state.", "The crystal lies 30 meV per atom above another structure of this formula, one from the Materials Project in space group Fd-3m.", "The magnetic order is undecided, since the lowest states are too close to rank with confidence.", "The gap depends on the order: in r²SCAN and on the same k-points, another state, with opposed spins and no net moment, has a gap that is 0.11 eV wider."]}, "run_times": {"this_property": ["Our DFT code, r²SCAN single point with density of states (22 atoms, 245 k-points, 2,250-point k-mesh for the density of states, spin-polarised): 9.5 min on 16 vCPUs (AMD EPYC)."]}}